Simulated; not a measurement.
{"formula": "CaSnF6", "space_group": "Fm-3m", "property": "phonon spectrum", "method": {"name": "harmonic phonons by finite displacements in r²SCAN", "program": "Our DFT code for the forces and phonopy 4.13 for the interpolation, with our own scripts for the force constants and sums", "known_error": "In our tests of r²SCAN, 11 of 136 crystals with a measured structure had an imaginary mode, and in 7 crystals whose lowest mode was at 20i to 73i cm⁻¹, VASP's lay within 9 cm⁻¹ of it."}, "notes": ["The force constants are from frozen waves at 8 distinct wavevectors, on a superlattice that is at least 23 Å across.", "The LO–TO splitting is from Born charges and ε∞ found by perturbation theory in our DFT code with r²SCAN.", "The optical frequencies at Γ are without the shift of the longitudinal modes.", "The zone's boundary is listed only where a wave doubles the cell.", "The dispersion's lines are in the reciprocal axes of the conventional cell, and run from Γ up to the wave that doubles the primitive cell. A point with * is interpolated, which is least sure for the lowest branches, and can make a real mode imaginary. At ζ = 0 the longitudinal modes have their shift for that direction.", "A negative frequency is an imaginary one.", "The values leave out spin–orbit coupling.", "The remaining notes are on the crystal's structure and ground state.", "The gap of a halide in r²SCAN is typically 25 to 35% too narrow, by our tests."], "caution": "Some of these results are doubtful; see the notes after them.", "structure": {"cell": {"a": 8.427}, "sites": [["Ca", "4a", 0, 0, 0], ["Sn", "4b", 0.5, 0.5, 0.5], ["F", "24e", 0.2664, 0, 0]], "relaxed_in": "r²SCAN", "starting_structure": "a calculated one from the Materials Project"}, "values": {"has_imaginary_modes": true, "most_imaginary_frequency_cm-1": -23, "most_imaginary_at": "Γ", "highest_frequency_cm-1": 643, "optical_frequencies_at_gamma_cm-1": [-23, -23, -23, 137, 137, 137, 190, 190, 190, 232, 232, 232, 283, 283, 283, 493, 493, 568, 568, 568, 629], "highest_longitudinal_frequency_at_gamma_cm-1": 643, "frequencies_at_zone_boundary_cm-1": {"X": [-22, 41, 41, 69, 87, 87, 142, 147, 147, 182, 182, 184, 206, 206, 237, 299, 299, 330, 493, 566, 569, 569, 572, 621], "L": [48, 58, 58, 92, 92, 119, 127, 152, 152, 213, 214, 214, 233, 233, 236, 236, 264, 279, 495, 495, 567, 567, 632, 640]}, "dispersion_cm-1": {"(ζ, 0, 0)": {"ζ = 0": [-23, -23, -23, 0, 0, 0, 137, 137, 137, 190, 190, 232, 232, 232, 256, 283, 283, 290, 493, 493, 568, 568, 629, 643], "ζ = 1/4*": [-23, 16, 16, 21, 21, 68, 138, 138, 138, 190, 190, 228, 228, 232, 258, 276, 286, 286, 493, 498, 569, 569, 630, 639], "ζ = 1/2": [-23, 30, 30, 55, 55, 109, 140, 142, 142, 187, 187, 219, 219, 224, 234, 288, 292, 292, 493, 512, 569, 569, 624, 628], "ζ = 3/4*": [-22, 38, 38, 78, 78, 98, 141, 146, 146, 183, 183, 191, 211, 211, 236, 297, 297, 316, 493, 537, 569, 569, 600, 624], "ζ = 1": [-22, 41, 41, 69, 87, 87, 142, 147, 147, 182, 182, 184, 206, 206, 237, 299, 299, 330, 493, 566, 569, 569, 572, 621]}, "(ζ, ζ, 0)": {"ζ = 0": [-23, -23, -23, 0, 0, 0, 137, 137, 137, 190, 190, 232, 232, 232, 256, 283, 283, 290, 493, 493, 568, 568, 629, 643], "ζ = 1/4*": [15, 24, 26, 34, 64, 74, 135, 139, 143, 190, 201, 224, 228, 229, 259, 266, 279, 289, 494, 496, 568, 569, 630, 640], "ζ = 1/2": [46, 50, 55, 60, 93, 112, 135, 144, 151, 185, 214, 219, 222, 225, 239, 240, 280, 304, 495, 505, 567, 570, 628, 630], "ζ = 3/4*": [34, 62, 74, 75, 81, 85, 143, 144, 149, 183, 191, 202, 210, 212, 227, 281, 294, 322, 494, 528, 568, 571, 607, 624], "ζ = 1": [-22, 41, 41, 69, 87, 87, 142, 147, 147, 182, 182, 184, 206, 206, 237, 299, 299, 330, 493, 566, 569, 569, 572, 621]}, "(ζ, ζ, ζ)": {"ζ = 0": [-23, -23, -23, 0, 0, 0, 137, 137, 137, 190, 190, 232, 232, 232, 256, 283, 283, 290, 493, 493, 568, 568, 629, 643], "ζ = 1/8*": [-14, -2, -2, 35, 35, 42, 136, 139, 139, 193, 193, 230, 230, 230, 257, 280, 280, 288, 493, 493, 568, 568, 630, 642], "ζ = 1/4": [27, 37, 37, 65, 65, 79, 133, 143, 143, 201, 201, 225, 225, 225, 259, 269, 269, 284, 494, 494, 568, 568, 630, 641], "ζ = 3/8*": [42, 53, 53, 86, 86, 107, 129, 149, 149, 214, 214, 217, 220, 220, 253, 253, 262, 280, 495, 495, 567, 567, 631, 640], "ζ = 1/2": [48, 58, 58, 92, 92, 119, 127, 152, 152, 213, 214, 214, 233, 233, 236, 236, 264, 279, 495, 495, 567, 567, 632, 640]}}, "density_of_states": {"bin_width_cm-1": 40, "percent_of_modes": [3, 14, 7, 12, 7, 18, 5, 8, 0, 0, 0, 0, 7, 1, 9, 8, 0], "percent_imaginary": 0.7}, "mean_frequency_cm-1": null, "zero_point_energy_meV_per_atom": null, "vibrational_entropy_J_per_K_mol_atoms": null, "isochoric_heat_capacity_J_per_K_mol_atoms": null}, "ground_state": {"method": "r²SCAN", "program": "our DFT code", "energy_above_hull_meV_per_atom": 0, "magnetic_order": "none"}, "notes_on_the_results": {"notes": ["There are imaginary modes at 3 of the 8 wavevectors that were calculated. The lowest calculated mode is 23i cm⁻¹ at Γ. It has 100% of its kinetic energy on F. F moves furthest. So the crystal would probably distort at 0 K, unless zero-point motion prevents it. Heat can make such a structure stable, which harmonic phonons can't show.", "The sums over the modes don't count as values, since they need every mode to be real. With every imaginary mode, which is 0.7% of all, taken as a real one of the same size, the sums over the zone give a mean frequency of 264 cm⁻¹, a zero-point energy of 49.1 meV per atom, and at 298 K an entropy of 28.9 and a heat capacity of 21.0 J/(K·mol of atoms). The lowest gap in the spectrum runs from 119 to 127 cm⁻¹."]}, "run_times": {"this_property": ["Our DFT code, r²SCAN single point, 12 runs: from 5 s (8 atoms, 4×4×4 k-mesh) to 14 s (16 atoms, 32 k-points) on 4 vCPUs (AMD EPYC), summing to 2.3 min.", "Our DFT code, r²SCAN single point, 20 runs (32 atoms, 16 k-points): 10 to 17 s each on 16 vCPUs (AMD EPYC), summing to 4.4 min.", "Our DFT code, r²SCAN DFPT permittivity and Born charges with their ground state (8 atoms, 4×4×4 k-mesh, further k-points of its own for the field's response): 10 s on 4 vCPUs (AMD EPYC).", "phonopy, phonon spectrum and thermal properties from given force constants (8 atoms): 3 s on 4 vCPUs (AMD EPYC).", "phonopy, phonon density of states from given force constants (8 atoms): 4 s on 4 vCPUs (AMD EPYC).", "phonopy, phonon dispersion from given force constants (8 atoms): 2 s on 4 vCPUs (AMD EPYC).", "Together these used 81 vCPU-minutes."]}}